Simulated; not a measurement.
{"formula": "CsHgBr3", "space_group": "P3_121", "property": "Seebeck coefficient against doping and temperature", "of": {"carriers": "holes"}, "method": {"name": "Boltzmann equation at a constant relaxation time, on r²SCAN's bands with spin–orbit coupling and without rVV10", "program": "The DFT code and BoltzTraP2 26.3.1", "known_error": "In our only tests with gaps over 1 eV in r²SCAN, on three oxides and TiCoSb, whose gaps reach 2.2 eV, it fell short of all 14 measured coefficients, typically by a third. Our checks add no k-points between the lines that a note describes, so a value can occasionally be off by several times what they show, above all where many bands cross near an edge, as in a supercell."}, "notes": ["Each mass is that of one parabolic band with as many holes and the same conductivity or Seebeck coefficient.", "The values without an axis are for grains of all orientations side by side.", "While one sign of carrier conducts, the coefficient depends on how the relaxation time changes with energy, and not on its length. The second set of values has scattering in proportion to the density of states, which in doped crystals missed measurements by more, nearly always falling short, and sometimes had the wrong sign.", "The highest power factor is sought among the dopings of 10¹⁷ to 10²¹ per cm³ that give the coefficient the carriers' own sign, and leave the Fermi level within 0.5 eV of the gap.", "Doping only moves the Fermi level in the static crystal's bands, which is crude at 10²¹ per cm³. Phonon drag and polarons are left out, and whether the crystal can be so doped or so heated isn't calculated.", "The remaining notes are on the crystal's structure and ground state.", "The gap of a halide in r²SCAN+rVV10 is typically 25 to 35% too narrow, by our tests."], "values": {"net_doping_per_cm3": [1e+18, 1e+19, 1e+20, 1e+21], "seebeck_coefficient_microvolt_per_K": {"300 K": [589, 391, 200, 33], "600 K": [660, 462, 264, 69], "900 K": [696, 500, 302, 106]}, "seebeck_coefficient_with_scattering_by_density_of_states_microvolt_per_K": {"300 K": [532, 334, 142, -22], "600 K": [614, 415, 218, 31], "900 K": [644, 463, 265, 74]}, "seebeck_coefficient_by_axis_microvolt_per_K": {"a": {"300 K": [589, 392, 200, 33], "600 K": [660, 462, 264, 69], "900 K": [696, 499, 301, 104]}, "c": {"300 K": [587, 390, 199, 32], "600 K": [659, 461, 264, 68], "900 K": [698, 502, 304, 111]}}, "conductivity_over_relaxation_time_1e18_per_ohm_m_s": {"300 K": [0.02, 0.2, 1.8, 9.3], "600 K": [0.011, 0.11, 1.0, 6.2], "900 K": [0.007, 0.07, 0.67, 4.7]}, "conductivity_over_relaxation_time_by_axis_1e18_per_ohm_m_s": {"a": {"300 K": [0.022, 0.22, 2.0, 10], "600 K": [0.012, 0.12, 1.1, 6.9], "900 K": [0.0077, 0.077, 0.74, 5.1]}, "c": {"300 K": [0.016, 0.16, 1.5, 7.6], "600 K": [0.0088, 0.088, 0.83, 5.0], "900 K": [0.0057, 0.056, 0.54, 3.8]}}, "undoped_seebeck_coefficient_microvolt_per_K": {"900 K": -698}, "undoped_seebeck_coefficient_with_scattering_by_density_of_states_microvolt_per_K": {"900 K": -866}, "undoped_seebeck_coefficient_by_axis_microvolt_per_K": {"a": {"900 K": -674}, "c": {"900 K": -743}}, "undoped_conductivity_over_relaxation_time_1e18_per_ohm_m_s": {"900 K": 0.00064}, "undoped_conductivity_over_relaxation_time_by_axis_1e18_per_ohm_m_s": {"a": {"900 K": 0.00063}, "c": {"900 K": 0.00066}}, "undoped_carriers_of_each_sign_per_cm3": {"900 K": 1.1e+16}, "fermi_level_below_the_valence_band_top_eV": {"300 K": [-0.12, -0.06, 0.01, 0.11], "600 K": [-0.3, -0.19, -0.06, 0.09], "900 K": [-0.51, -0.33, -0.15, 0.05]}, "conductivity_mass_in_electron_masses": {"300 K": [1.4, 1.4, 1.5, 3.0], "600 K": [2.6, 2.6, 2.7, 4.5], "900 K": [4.0, 4.0, 4.2, 6.0]}, "seebeck_mass_in_electron_masses": {"300 K": [2.1, 2.1, 2.1, 1.1], "600 K": [1.8, 1.8, 1.8, 1.2], "900 K": [1.6, 1.6, 1.6, 1.3]}, "highest_power_factor_over_relaxation_time_1e10_W_per_m_K2_s": {"300 K": 7.5, "600 K": 8.2, "900 K": 8.0}, "doping_at_that_power_factor_per_cm3": {"300 K": 1e+20, "600 K": 2e+20, "900 K": 3e+20}, "seebeck_coefficient_at_that_power_factor_microvolt_per_K": {"300 K": 173, "600 K": 196, "900 K": 196}, "gap_of_these_bands_eV": 1.52}, "structure": {"cell": {"a": 8, "c": 9.722}, "sites": [["Cs", "3a", 0.3018, 0, "1/3"], ["Hg", "3b", 0.3299, 0, "5/6"], ["Br", "3a", 0.7902, 0, "1/3"], ["Br", "6c", 0.2429, 0.7341, 0.0092]], "relaxed_in": "r²SCAN+rVV10", "starting_structure": "a calculated one from the Materials Cloud three-dimensional crystals database, as copied in the data set Massive Atomic Diversity"}, "ground_state": {"method": "r²SCAN+rVV10", "program": "dft", "energy_above_hull_meV_per_atom": 0, "magnetic_order": "none"}, "notes_on_the_results": {"notes": ["The bands have a gap of 1.52 eV, against a gap of 1.54 eV without spin–orbit coupling.", "Within 0.3 eV of their top, the valence bands have maxima at M (3 valleys) and at K (2 valleys, 0.27 eV lower). Valleys with a barrier of under 15 meV between them count as one. Where two bands cross, the interpolation can make the crossing look like a valley.", "The sums count the calculated bands' states within 1.2 eV of the band edges, with BoltzTraP2's limit on the Fermi function's argument (fd._FD_XMAX) set to 60. For the second set, our script finds the mean squared velocity at each energy in bins of 0.005 meV, on up to eight randomly shifted k-meshes.", "BoltzTraP2 interpolated the bands from 230 k-points that symmetry leaves distinct, and misses further points near the edges by about 1 meV. The crystal's lattice planes lie up to 9.7 Å apart, so each k-point near a band edge was put on a line of 16 across the zone, at right angles to those planes. As a check, the sums were repeated with lines of half as many, and with a Fourier series that is smoother from one line to the next, each time with other random shifts. That changes the given tables of Seebeck coefficients and conductivities by 1% or less, with a coefficient's size taken as at least 86 μV/K and at most 500.", "At 900 K and light doping, the undoped crystal's own electrons and holes shrink the second set's values. Those values then hang on the gap.", "The undoped values hang on the gap, and the coefficient above all on the assumption that electrons and holes have the same relaxation time. At 900 K they hold only for a perfect crystal, since a real one's defects can outnumber so few carriers. At 300 and 600 K so few carriers cross the gap that they aren't given."]}, "run_times": {"this_property": ["r²SCAN single point, 2 runs (15 atoms): 13 s (18 k-points) and 31 s (100 k-points) on 4 vCPUs (AMD EPYC).", "r²SCAN single point with band energies (15 atoms, 18 k-points, bands at 45 k-points): 14 s on 16 vCPUs (AMD EPYC).", "r²SCAN single point with band energies (15 atoms, 18 k-points, bands at 21 k-points): 31 s on 4 vCPUs (AMD EPYC).", "r²SCAN+SOC single point with band energies, 3 runs (15 atoms, 18 k-points): from 23 s (bands at 17 k-points) to 2.1 min (bands at 83 k-points) on 16 vCPUs, summing to 2.9 min.", "r²SCAN+SOC single point with band energies (15 atoms, 18 k-points, bands at 162 k-points): 11 min on 16 vCPUs (Intel Xeon).", "BoltzTraP2, band interpolation and Boltzmann transport, 3 runs (15 atoms, 28 bands): from 10 s (230 irreducible k-points) to 17 s (158 irreducible k-points) on 4 vCPUs (AMD EPYC), summing to 42 s.", "BoltzTraP2, band interpolation and search for valleys (15 atoms, 28 bands, 74 irreducible k-points): 2 s on 4 vCPUs (Intel Xeon).", "Together these used 3.8 vCPU-hours."]}}